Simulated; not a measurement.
{"formula": "CuP4N7", "space_group": "Pmn2_1", "property": "spontaneous polarisation and its reversal", "method": {"name": "r²SCAN, by the Berry phase along a path from a relaxed non-polar structure, at 0 K", "program": "The DFT code, with our own scripts for that structure, the path, the branch and the barrier", "known_error": "No measurement tests this route's polarisation, but those of 22 ferroelectric phases were typically 28% from the measured ones in our tests."}, "notes": ["The polarisation by this route is the change from the reference, a non-polar structure halfway to the reversed crystal, on the one branch that the Berry phase follows over 11 points of a path from there to the crystal, which are interpolated and not relaxed. It is the charge that this route carries, and one that moves other atoms, or turns whole molecules, can give another size or the opposite sign.", "The reference was relaxed with its symmetry held, and is given with its own axes, origin and order of sites.", "The shifts of the crystal's sites run from the reference to the crystal, and are measured from the mean of the N atoms.", "The reference is the top of the path. Another route could be easier.", "References were sought only in the crystal's primitive cell. An antipolar order that needs a larger cell wasn't tried, and could lie far lower, even below the crystal.", "The remaining notes are on the crystal's structure and ground state.", "The gap in r²SCAN is typically 20 to 30% too narrow, by our tests."], "caution": "Some of these results are doubtful; see the notes after them.", "structure": {"cell": {"a": 12.076, "b": 4.962, "c": 4.647}, "sites": [["Cu", "2a", 0, 0.1624, 0], ["P", "4b", 0.1197, 0.6686, 0.0815], ["P", "4b", 0.2491, 0.8242, 0.553], ["N", "2a", 0, 0.7665, 0.9732], ["N", "4b", 0.1384, 0.7311, 0.4125], ["N", "4b", 0.1413, 0.3553, 1.0002], ["N", "4b", 0.2179, 0.8693, 0.9096]], "relaxed_in": "r²SCAN", "starting_structure": "a calculated one from the Alexandria database"}, "values": {"spontaneous_polarisation_μC_per_cm2": null, "switching_barrier_upper_bound_meV_per_atom": 332, "polar_well_depth_upper_bound_meV_per_atom": 282, "ideal_switching_field_upper_bound_MV_per_cm": 114, "polarisation_by_this_route_μC_per_cm2": 130, "its_components_along_the_axes_μC_per_cm2": {"c": 130}, "quanta_between_branches_μC_per_cm2": {"c": 26.7}, "shifts_along_the_polarisation_Å": {"Cu": 0.25, "P1": 0.63, "P2": 0.5, "N1": 0.13, "N2": -0.15, "N3": 0.25, "N4": -0.17}, "reference_band_gap_eV": 1.76, "reference_energy_above_the_crystal_meV_per_atom": 332, "reference_structure": {"space_group": "Pmmn", "origin_choice": 2, "cell": {"a": 3.571, "b": 12.849, "c": 5.291}, "sites": [["Cu", "2a", 0.25, 0.25, 0.1177], ["P", "4e", 0.25, 0.0159, 0.1867], ["P", "4e", 0.25, 0.1335, 0.6391], ["N", "2a", 0.25, 0.25, 0.7508], ["N", "4e", 0.25, 0.0179, 0.856], ["N", "4e", 0.25, 0.1261, 0.3269], ["N", "4e", 0.25, 0.5991, 0.3177]]}}, "ground_state": {"method": "r²SCAN", "program": "dft", "energy_above_hull_meV_per_atom": 22, "magnetic_order": "none"}, "notes_on_the_results": {"notes": ["The polarisation is given as this route's and not as the crystal's, since a path with a barrier of over 300 meV per atom doesn't show that a field could reverse the crystal.", "The ideal field comes from the path's steepest slope of the energy against the polarisation, with the whole crystal turning over at once. That is 3.2 times the path's mean slope, against 1.5 in a simple double well. Much of it may therefore arise because the points between the ends aren't relaxed. Real crystals switch at far lower fields, by moving the walls between domains, if they don't break down first.", "The path has a gap at every point that was calculated.", "Another reference, in space group Pmmn, lies 282 meV per atom above the crystal, so the polar well is at most that deep. Its unrelaxed path's barrier is 360 meV per atom. By that route the polarisation would be 30.0 μC/cm² along −c, since other atoms end in other places, and so more or less charge is carried across the crystal.", "Another reference, in space group P2/c, lies 353 meV per atom above the crystal. Its unrelaxed path's barrier is 759 meV per atom. By that route the polarisation would be 70.1 μC/cm² along −c, since other atoms end in other places, and so more or less charge is carried across the crystal.", "Another reference, in space group Pmmm, lies 982 meV per atom above the crystal. It gives no polarisation, since it has no gap, or one under 0.15 eV, in r²SCAN (whose gaps are usually too narrow).", "The search went on to far references, which take a large shear, or a shift of over 1.2 Å for some atom or 0.56 Å as a root mean square, but any that DFT was given couldn't be relaxed, or changed too far as it relaxed."]}, "run_times": {"this_property": ["r²SCAN relaxation, 12 runs (24 atoms): from 8 s (36 k-points, 2 steps) to 90 s (32 k-points, 25 steps) on 16 vCPUs, summing to 6.3 min.", "r²SCAN single point (24 atoms, 160 k-points): 50 s on 4 vCPUs (Intel Xeon).", "r²SCAN single point, 4 runs (24 atoms): from 15 s (120 k-points) to 82 s (308 k-points) on 16 vCPUs (Intel Xeon), summing to 2.4 min.", "r²SCAN single point with band energies, 4 runs (24 atoms): from 12 s (36 k-points, bands at 24 k-points) to 17 s (48 k-points, bands at 70 k-points) on 16 vCPUs (Intel Xeon), summing to 56 s.", "r²SCAN single point with band energies, 4 runs (24 atoms): from 24 s (36 k-points, bands at 12 k-points) to 34 s (36 k-points, bands at 17 k-points) on 4 vCPUs (Intel Xeon), summing to 2.0 min.", "r²SCAN single point with Berry-phase polarisation, 35 runs (24 atoms): from 9 s (189 k-points) to 32 s (168 k-points) on 16 vCPUs, summing to 11 min.", "Together these used 5.6 vCPU-hours."]}}